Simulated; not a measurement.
{"formula": "Al2TeS4", "space_group": "I4/m", "property": "Bader charges", "method": {"name": "r²SCAN, with Bader's analysis of the density", "program": "our DFT code", "known_error": "In our tests on over 100 crystals, our DFT code's and VASP's mean charges of an element differed by 0.01 e in the median, and by about 0.3 e at most, in perchlorates, where our DFT code's match a calculation with all the electrons."}, "notes": ["A Bader charge is not an oxidation state: in a salt it's usually smaller, and in an alloy it also counts how the atoms share the space.", "Our own script averages the atoms' charges, and gives any maximum of the density on a bond between two like atoms of a non-metal or metalloid to those atoms.", "The values leave out spin–orbit coupling.", "The remaining notes are on the crystal's structure and ground state.", "The gap in r²SCAN is typically 20 to 30% too narrow, by our tests."], "values": {"mean_charges_e": {"Al": 2.34, "Te": 0.7, "S": -1.34}, "mean_basin_volumes_Å3": {"Al": 5.3, "Te": 32.3, "S": 31.1}}, "structure": {"cell": {"a": 7.426, "c": 6.078}, "sites": [["Al", "4d", 0, 0.5, 0.25], ["Te", "2a", 0, 0, 0], ["S", "8h", 0.152, 0.3308, 0]], "relaxed_in": "r²SCAN", "starting_structure": "a calculated one from the Alexandria database"}, "ground_state": {"method": "r²SCAN", "program": "our DFT code", "energy_above_hull_meV_per_atom": 21, "magnetic_order": "none"}, "run_times": {"this_property": ["Our DFT code, r²SCAN single point with Bader charges (7 atoms, 6×6×6 k-mesh): 8 s on 4 vCPUs (AMD EPYC)."]}}